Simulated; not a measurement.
{"formula": "SrCr2As2", "space_group": "I4/mmm", "property": "phonon-limited electrical resistivity", "method": {"name": "Harmonic phonons and their coupling to each spin's electrons by linear response in PBEsol, without spin–orbit coupling, and then the Boltzmann equation with the spins held in the ground state's order, whose result our own script scales to the converged plasma energies", "program": "dft", "known_error": "It leaves out magnons and disorder of the spins, and in our tests it gave 0.24 to 0.79 times the measured resistivities of seven magnets that are ordered at 300 K, and Fe's current a polarisation of 21%, against 77% measured in a film (arXiv:2412.20531)."}, "notes": ["The mesh of phonons stands for a supercell 12 Å wide.", "The resistivity that is given without an axis is the inverse of the conductivity's mean over directions, any mean free path is a mean too, and each plasma energy a root mean square.", "Magnons and disorder of the spins are left out. They add to the resistivity and mix the two spins' currents, the more so the nearer the ordering temperature is, which isn't calculated here.", "A magnet's phonons are interpolated plainly, with no correction from the mesh for the Fermi surface, which can put λ a fifth or more off.", "These numbers are for spins that are held in order, which can itself make directions differ. If the real crystal orders only below 300 K, or not at all, then at 300 K its current isn't polarised, and any disordered moments may scatter more than the phonons do.", "It's in PBEsol since the DFT code's linear response in r²SCAN doesn't take magnets.", "The remaining notes are on the crystal's structure and ground state.", "r²SCAN can give a metal moments that are too large, or that the real one lacks, and can choose the wrong order.", "r²SCAN's large moments on Cr made several metals' volumes over 5% too large in our tests."], "caution": "Some of these results are doubtful; see the notes after them.", "values": {"resistivity_300K_microohm_cm": 44, "resistivity_by_axis_300K_microohm_cm": {"a": 31, "c": 290}, "current_weighted_mean_free_path_300K_nm": 4.7, "size_of_the_currents_spin_polarisation_percent": 0, "carriers_by_spin": {"each": {"plasma_energy_eV": 2.1, "states_at_fermi_level_per_eV_per_atom": 0.28, "electron_phonon_coupling_lambda": 0.34, "transport_electron_phonon_coupling": 0.35}}}, "measured": ["The measured Néel temperature is 590 K, by neutron diffraction, on a polycrystal (Das et al., arXiv:1705.04246, 2017).", "Measured: resistivity 430 μΩ cm (along c, 300 K, two-probe with soldered Sn contacts).", "Measured: resistivity 48 μΩ cm (in the basal plane, 300 K, four-probe)."], "structure": {"cell": {"a": 4.099, "c": 12.428}, "sites": [["Sr", "2a", 0, 0, 0], ["Cr", "4d", 0, 0.5, 0.25], ["As", "4e", 0, 0, 0.3677]], "relaxed_in": "r²SCAN", "starting_structure": "a calculated one from the Materials Project"}, "ground_state": {"method": "r²SCAN", "program": "dft", "energy_above_hull_meV_per_atom": 0, "magnetic_order": "antiferromagnetic"}, "notes_on_the_results": {"notes": ["The values aren't for the structure given, but for the one to which it relaxes again in PBEsol, where its volume is 8.6% smaller and its cell's proportions change by 5%. The moments within its atoms' spheres are 31% below the ground state's.", "The two spins conduct alike along every direction, so the current isn't polarised.", "Any mean free path isn't scaled to the converged plasma energies, and its convergence wasn't checked. With an eighth of the points on the mesh for the Fermi surface, the resistivity differs by up to 1%. For any spin that carries much of the current, the full mesh's density of states is within 3% of the converged one. The phonons' own mesh wasn't refined. The phonons were calculated directly at none of the wavevectors that would double the magnetic cell, so an instability there could be missed.", "In PBEsol the crystal relaxed again to a volume 9% smaller than the ground state's. So a difference from a value for the structure given may be partly the structure's."]}, "run_times": {"this_property": ["PBEsol single point, 2 runs (10 atoms, spin-polarised): 9 s (50 k-points) and 20 s (486 k-points) on 4 vCPUs (AMD EPYC).", "PBEsol relaxation (10 atoms, 243 k-points, spin-polarised, 6 steps): 11 s on 16 vCPUs (AMD EPYC).", "PBEsol DFPT electron–phonon coupling with its ground state and Boltzmann resistivity (10 atoms, 243 k-points, 9-point q-mesh, 4,608-point fine k- and q-mesh, spin-polarised): 38 min on 60 vCPUs (Intel Xeon).", "Together these used 38 vCPU-hours."]}}